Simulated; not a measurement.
{"formula": "Pd6Au3Ga", "space_group": "P2_1/m", "property": "band gap", "method": {"name": "HSE06, without phonons or spin–orbit coupling", "program": "dft", "known_error": "In our tests HSE06 closed several narrow gaps, of up to 0.3 eV, and an optical one of 0.75 eV. A zero can also be false where the real crystal has a lower symmetry."}, "structure": {"cell": {"a": 8.472, "b": 4.101, "c": 9.018, "beta": 95.28}, "sites": [["Pd", "2e", 0.0455, 0.25, 0.3913], ["Pd", "2e", 0.1552, 0.25, 0.6894], ["Pd", "2e", 0.2171, 0.25, 0.9902], ["Pd", "2e", 0.4516, 0.25, 0.5987], ["Pd", "2e", 0.6546, 0.25, 0.2013], ["Pd", "2e", 0.8799, 0.25, 0.8276], ["Au", "2e", 0.343, 0.25, 0.29], ["Au", "2e", 0.5541, 0.25, 0.9035], ["Au", "2e", 0.7535, 0.25, 0.5084], ["Ga", "2e", 0.9353, 0.25, 0.1227]], "relaxed_in": "r²SCAN", "starting_structure": "a calculated one from the Alexandria database"}, "values": {"band_gap_eV": 0.0, "band_gap_with_spin_orbit_eV": null}, "ground_state": {"method": "r²SCAN", "program": "dft", "energy_above_hull_meV_per_atom": 7, "band_gap_eV": 0.0, "band_gap_with_spin_orbit_eV": 0.0, "magnetic_order": "none"}, "notes_on_the_results": {"notes": ["HSE06 with spin–orbit coupling wasn't run, since so plain a metal would have no gap with it either."]}, "run_times": {"this_property": ["HSE06 single point with band energies (20 atoms, 72 k-points, bands at 14 k-points): 95 s on 32 vCPUs (Intel Xeon)."]}}